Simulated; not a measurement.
{"series": "on hydroxylated bixbyite Y₂O₃(111), with 3.1 bridging OH per nm²: MMe₃ binds at O–H and loses Me as CH₄", "what_changes": "the central atom M", "about": "These values are gathered from the members' own records, and the series may have further members that aren't given here. A pair of members is compared in the methods that have both. The methods disagree on it if two put it in opposite orders, each by more than any stated margin, and it's otherwise too close to tell if one is within that margin. Signs are counted likewise. A percentage is null where the mean size is within the margin. Agreement between methods doesn't show that they're right.", "quantities": [{"quantity": "the barrier from the lowest earlier minimum on the surface to the saddle, in eV", "methods_and_checks": ["Plane-wave PAW DFT on slabs in the DFT code, with no zero-point terms. A learned potential proposed the structures, r²SCAN+rVV10 converged them, and any other method is a single point on those. This sort of step missed our check against measurements. Against 4 measured apparent activation energies, of silanes with silica's OH and of water with Al–CH₃, with zero-point terms added, r²SCAN+rVV10 was off by 0.27 eV on average (31% of their mean size), and too low in 2. On the same structures the error was 0.26 eV (30%) in HSE06-D3(BJ), 0.28 eV (33%) in rev-vdW-DF2, 0.48 eV (56%) in RPBE. Of 5 differences over 0.3 eV between those cases, r²SCAN+rVV10 had the right sign in 3, and was off by 0.45 eV (55%) on average. One reference was measured in supercritical CO₂, and one is our slope through two measured rates. No barrier of a metal precursor, or on a nitride, was checked. As a rough test of energies, one molecule's ligand exchanges in r²SCAN+rVV10 released this share of a whole cycle's measured heat, which includes the film's condensation: 72% for Al₂O₃. RPBE has no dispersion term, so can put a state that dispersion binds, as it does a large adsorbed molecule, far too high. The methods' agreement is therefore also counted without it."], "members": [{"member": "Al (monomer)", "note": "Its own record lists a doubt.", "r²SCAN+rVV10": 1.41, "HSE06-D3(BJ)": 1.51, "rev-vdW-DF2": 1.26, "RPBE": 1.16, "ωB97M-V": 1.61}, {"member": "In", "r²SCAN+rVV10": 1.28, "HSE06-D3(BJ)": 1.41, "rev-vdW-DF2": 1.11, "RPBE": 0.93, "ωB97M-V": 1.52}], "agreement": {"margin": 0.03, "all methods but RPBE": {"on_each_member's_sign": {"agree": 2, "disagree": 0}, "on_each_pair's_order": {"agree": 1, "disagree": 0}}, "all methods": {"on_each_member's_sign": {"agree": 2, "disagree": 0}, "on_each_pair's_order": {"agree": 1, "disagree": 0}}, "HSE06-D3(BJ) against r²SCAN+rVV10": {"on_each_member's_sign": {"agree": 2, "disagree": 0}, "on_each_pair's_order": {"agree": 1, "disagree": 0}, "mean_difference": 0.115, "mean_absolute_difference_as_percent_of_the_mean_size": 8.6, "mean_absolute_difference_in_changes_between_members_as_percent_of_their_mean_size": 23.1}, "rev-vdW-DF2 against r²SCAN+rVV10": {"on_each_member's_sign": {"agree": 2, "disagree": 0}, "on_each_pair's_order": {"agree": 1, "disagree": 0}, "mean_difference": -0.16, "mean_absolute_difference_as_percent_of_the_mean_size": 11.9, "mean_absolute_difference_in_changes_between_members_as_percent_of_their_mean_size": 15.4}, "ωB97M-V against r²SCAN+rVV10": {"on_each_member's_sign": {"agree": 2, "disagree": 0}, "on_each_pair's_order": {"agree": 1, "disagree": 0}, "mean_difference": 0.22, "mean_absolute_difference_as_percent_of_the_mean_size": 16.4, "mean_absolute_difference_in_changes_between_members_as_percent_of_their_mean_size": 30.8}, "RPBE against r²SCAN+rVV10": {"on_each_member's_sign": {"agree": 2, "disagree": 0}, "on_each_pair's_order": {"agree": 1, "disagree": 0}, "mean_difference": -0.3, "mean_absolute_difference_as_percent_of_the_mean_size": 22.3, "mean_absolute_difference_in_changes_between_members_as_percent_of_their_mean_size": 76.9}}}, {"quantity": "the largest rise on the whole way from the reactants to the products, any desorption included, in eV", "methods_and_checks": ["Plane-wave PAW DFT on slabs in the DFT code, with no zero-point terms. A learned potential proposed the structures, r²SCAN+rVV10 converged them, and any other method is a single point on those. This sort of step missed our check against measurements. Against 4 measured apparent activation energies, of silanes with silica's OH and of water with Al–CH₃, with zero-point terms added, r²SCAN+rVV10 was off by 0.27 eV on average (31% of their mean size), and too low in 2. On the same structures the error was 0.26 eV (30%) in HSE06-D3(BJ), 0.28 eV (33%) in rev-vdW-DF2, 0.48 eV (56%) in RPBE. Of 5 differences over 0.3 eV between those cases, r²SCAN+rVV10 had the right sign in 3, and was off by 0.45 eV (55%) on average. One reference was measured in supercritical CO₂, and one is our slope through two measured rates. No barrier of a metal precursor, or on a nitride, was checked. As a rough test of energies, one molecule's ligand exchanges in r²SCAN+rVV10 released this share of a whole cycle's measured heat, which includes the film's condensation: 72% for Al₂O₃. RPBE has no dispersion term, so can put a state that dispersion binds, as it does a large adsorbed molecule, far too high. The methods' agreement is therefore also counted without it."], "members": [{"member": "Al (monomer)", "note": "Its own record lists a doubt.", "r²SCAN+rVV10": 1.41, "HSE06-D3(BJ)": 1.51, "rev-vdW-DF2": 1.26, "RPBE": 1.16, "ωB97M-V": 1.61}, {"member": "In", "r²SCAN+rVV10": 1.28, "HSE06-D3(BJ)": 1.41, "rev-vdW-DF2": 1.11, "RPBE": 0.93, "ωB97M-V": 1.52}], "agreement": {"margin": 0.03, "all methods but RPBE": {"on_each_member's_sign": {"agree": 2, "disagree": 0}, "on_each_pair's_order": {"agree": 1, "disagree": 0}}, "all methods": {"on_each_member's_sign": {"agree": 2, "disagree": 0}, "on_each_pair's_order": {"agree": 1, "disagree": 0}}, "HSE06-D3(BJ) against r²SCAN+rVV10": {"on_each_member's_sign": {"agree": 2, "disagree": 0}, "on_each_pair's_order": {"agree": 1, "disagree": 0}, "mean_difference": 0.115, "mean_absolute_difference_as_percent_of_the_mean_size": 8.6, "mean_absolute_difference_in_changes_between_members_as_percent_of_their_mean_size": 23.1}, "rev-vdW-DF2 against r²SCAN+rVV10": {"on_each_member's_sign": {"agree": 2, "disagree": 0}, "on_each_pair's_order": {"agree": 1, "disagree": 0}, "mean_difference": -0.16, "mean_absolute_difference_as_percent_of_the_mean_size": 11.9, "mean_absolute_difference_in_changes_between_members_as_percent_of_their_mean_size": 15.4}, "ωB97M-V against r²SCAN+rVV10": {"on_each_member's_sign": {"agree": 2, "disagree": 0}, "on_each_pair's_order": {"agree": 1, "disagree": 0}, "mean_difference": 0.22, "mean_absolute_difference_as_percent_of_the_mean_size": 16.4, "mean_absolute_difference_in_changes_between_members_as_percent_of_their_mean_size": 30.8}, "RPBE against r²SCAN+rVV10": {"on_each_member's_sign": {"agree": 2, "disagree": 0}, "on_each_pair's_order": {"agree": 1, "disagree": 0}, "mean_difference": -0.3, "mean_absolute_difference_as_percent_of_the_mean_size": 22.3, "mean_absolute_difference_in_changes_between_members_as_percent_of_their_mean_size": 76.9}}}, {"quantity": "the saddle's energy from the gas, in eV", "methods_and_checks": ["Plane-wave PAW DFT on slabs in the DFT code, with no zero-point terms. A learned potential proposed the structures, r²SCAN+rVV10 converged them, and any other method is a single point on those. This sort of step missed our check against measurements. Against 4 measured apparent activation energies, of silanes with silica's OH and of water with Al–CH₃, with zero-point terms added, r²SCAN+rVV10 was off by 0.27 eV on average (31% of their mean size), and too low in 2. On the same structures the error was 0.26 eV (30%) in HSE06-D3(BJ), 0.28 eV (33%) in rev-vdW-DF2, 0.48 eV (56%) in RPBE. Of 5 differences over 0.3 eV between those cases, r²SCAN+rVV10 had the right sign in 3, and was off by 0.45 eV (55%) on average. One reference was measured in supercritical CO₂, and one is our slope through two measured rates. No barrier of a metal precursor, or on a nitride, was checked. As a rough test of energies, one molecule's ligand exchanges in r²SCAN+rVV10 released this share of a whole cycle's measured heat, which includes the film's condensation: 72% for Al₂O₃. RPBE has no dispersion term, so can put a state that dispersion binds, as it does a large adsorbed molecule, far too high. The methods' agreement is therefore also counted without it."], "members": [{"member": "Al (monomer)", "note": "Its own record lists a doubt.", "r²SCAN+rVV10": -1.38, "HSE06-D3(BJ)": -1.42, "rev-vdW-DF2": -1.13, "RPBE": -0.07, "ωB97M-V": -1.18}, {"member": "In", "r²SCAN+rVV10": -0.67, "HSE06-D3(BJ)": -0.66, "rev-vdW-DF2": -0.46, "RPBE": 0.51, "ωB97M-V": -0.45}], "agreement": {"margin": 0.03, "all methods but RPBE": {"on_each_member's_sign": {"agree": 2, "disagree": 0}, "on_each_pair's_order": {"agree": 1, "disagree": 0}}, "all methods": {"on_each_member's_sign": {"agree": 1, "disagree": 1}, "on_each_pair's_order": {"agree": 1, "disagree": 0}}, "HSE06-D3(BJ) against r²SCAN+rVV10": {"on_each_member's_sign": {"agree": 2, "disagree": 0}, "on_each_pair's_order": {"agree": 1, "disagree": 0}, "mean_difference": -0.015, "mean_absolute_difference_as_percent_of_the_mean_size": 2.4, "mean_absolute_difference_in_changes_between_members_as_percent_of_their_mean_size": 7.0}, "rev-vdW-DF2 against r²SCAN+rVV10": {"on_each_member's_sign": {"agree": 2, "disagree": 0}, "on_each_pair's_order": {"agree": 1, "disagree": 0}, "mean_difference": 0.23, "mean_absolute_difference_as_percent_of_the_mean_size": 22.4, "mean_absolute_difference_in_changes_between_members_as_percent_of_their_mean_size": 5.6}, "ωB97M-V against r²SCAN+rVV10": {"on_each_member's_sign": {"agree": 2, "disagree": 0}, "on_each_pair's_order": {"agree": 1, "disagree": 0}, "mean_difference": 0.21, "mean_absolute_difference_as_percent_of_the_mean_size": 20.5, "mean_absolute_difference_in_changes_between_members_as_percent_of_their_mean_size": 2.8}, "RPBE against r²SCAN+rVV10": {"on_each_member's_sign": {"agree": 1, "disagree": 1}, "on_each_pair's_order": {"agree": 1, "disagree": 0}, "mean_difference": 1.25, "mean_absolute_difference_as_percent_of_the_mean_size": 121.5, "mean_absolute_difference_in_changes_between_members_as_percent_of_their_mean_size": 18.3}}}, {"quantity": "the adsorption energy, in eV", "methods_and_checks": ["Plane-wave PAW DFT on slabs in the DFT code, with no zero-point terms. A learned potential proposed the structures, r²SCAN+rVV10 converged them, and any other method is a single point on those. This sort of step missed our check against measurements. Against 4 measured apparent activation energies, of silanes with silica's OH and of water with Al–CH₃, with zero-point terms added, r²SCAN+rVV10 was off by 0.27 eV on average (31% of their mean size), and too low in 2. On the same structures the error was 0.26 eV (30%) in HSE06-D3(BJ), 0.28 eV (33%) in rev-vdW-DF2, 0.48 eV (56%) in RPBE. Of 5 differences over 0.3 eV between those cases, r²SCAN+rVV10 had the right sign in 3, and was off by 0.45 eV (55%) on average. One reference was measured in supercritical CO₂, and one is our slope through two measured rates. No barrier of a metal precursor, or on a nitride, was checked. As a rough test of energies, one molecule's ligand exchanges in r²SCAN+rVV10 released this share of a whole cycle's measured heat, which includes the film's condensation: 72% for Al₂O₃. RPBE has no dispersion term, so can put a state that dispersion binds, as it does a large adsorbed molecule, far too high. The methods' agreement is therefore also counted without it."], "members": [{"member": "Al (monomer)", "note": "Its own record lists a doubt.", "r²SCAN+rVV10": -2.79, "HSE06-D3(BJ)": -2.93, "rev-vdW-DF2": -2.38, "RPBE": -1.23, "ωB97M-V": -2.79}, {"member": "In", "r²SCAN+rVV10": -1.96, "HSE06-D3(BJ)": -2.07, "rev-vdW-DF2": -1.57, "RPBE": -0.41, "ωB97M-V": -1.96}], "agreement": {"margin": 0.03, "all methods but RPBE": {"on_each_member's_sign": {"agree": 2, "disagree": 0}, "on_each_pair's_order": {"agree": 1, "disagree": 0}}, "all methods": {"on_each_member's_sign": {"agree": 2, "disagree": 0}, "on_each_pair's_order": {"agree": 1, "disagree": 0}}, "HSE06-D3(BJ) against r²SCAN+rVV10": {"on_each_member's_sign": {"agree": 2, "disagree": 0}, "on_each_pair's_order": {"agree": 1, "disagree": 0}, "mean_difference": -0.125, "mean_absolute_difference_as_percent_of_the_mean_size": 5.3, "mean_absolute_difference_in_changes_between_members_as_percent_of_their_mean_size": 3.6}, "rev-vdW-DF2 against r²SCAN+rVV10": {"on_each_member's_sign": {"agree": 2, "disagree": 0}, "on_each_pair's_order": {"agree": 1, "disagree": 0}, "mean_difference": 0.4, "mean_absolute_difference_as_percent_of_the_mean_size": 16.8, "mean_absolute_difference_in_changes_between_members_as_percent_of_their_mean_size": 2.4}, "ωB97M-V against r²SCAN+rVV10": {"on_each_member's_sign": {"agree": 2, "disagree": 0}, "on_each_pair's_order": {"agree": 1, "disagree": 0}, "mean_difference": 0.0, "mean_absolute_difference_as_percent_of_the_mean_size": 0.0, "mean_absolute_difference_in_changes_between_members_as_percent_of_their_mean_size": 0.0}, "RPBE against r²SCAN+rVV10": {"on_each_member's_sign": {"agree": 2, "disagree": 0}, "on_each_pair's_order": {"agree": 1, "disagree": 0}, "mean_difference": 1.56, "mean_absolute_difference_as_percent_of_the_mean_size": 65.5, "mean_absolute_difference_in_changes_between_members_as_percent_of_their_mean_size": 1.2}}}, {"quantity": "the reaction energy, in eV", "methods_and_checks": ["Plane-wave PAW DFT on slabs in the DFT code, with no zero-point terms. A learned potential proposed the structures, r²SCAN+rVV10 converged them, and any other method is a single point on those. This sort of step missed our check against measurements. Against 4 measured apparent activation energies, of silanes with silica's OH and of water with Al–CH₃, with zero-point terms added, r²SCAN+rVV10 was off by 0.27 eV on average (31% of their mean size), and too low in 2. On the same structures the error was 0.26 eV (30%) in HSE06-D3(BJ), 0.28 eV (33%) in rev-vdW-DF2, 0.48 eV (56%) in RPBE. Of 5 differences over 0.3 eV between those cases, r²SCAN+rVV10 had the right sign in 3, and was off by 0.45 eV (55%) on average. One reference was measured in supercritical CO₂, and one is our slope through two measured rates. No barrier of a metal precursor, or on a nitride, was checked. As a rough test of energies, one molecule's ligand exchanges in r²SCAN+rVV10 released this share of a whole cycle's measured heat, which includes the film's condensation: 72% for Al₂O₃. RPBE has no dispersion term, so can put a state that dispersion binds, as it does a large adsorbed molecule, far too high. The methods' agreement is therefore also counted without it."], "members": [{"member": "Al (monomer)", "note": "Its own record lists a doubt.", "r²SCAN+rVV10": -2.76, "HSE06-D3(BJ)": -2.9, "rev-vdW-DF2": -2.54, "RPBE": -2.0, "ωB97M-V": -2.65}, {"member": "In", "r²SCAN+rVV10": -1.7, "HSE06-D3(BJ)": -1.64, "rev-vdW-DF2": -1.49, "RPBE": -0.86, "ωB97M-V": -1.62}], "agreement": {"margin": 0.03, "all methods but RPBE": {"on_each_member's_sign": {"agree": 2, "disagree": 0}, "on_each_pair's_order": {"agree": 1, "disagree": 0}}, "all methods": {"on_each_member's_sign": {"agree": 2, "disagree": 0}, "on_each_pair's_order": {"agree": 1, "disagree": 0}}, "HSE06-D3(BJ) against r²SCAN+rVV10": {"on_each_member's_sign": {"agree": 2, "disagree": 0}, "on_each_pair's_order": {"agree": 1, "disagree": 0}, "mean_difference": -0.04, "mean_absolute_difference_as_percent_of_the_mean_size": 4.5, "mean_absolute_difference_in_changes_between_members_as_percent_of_their_mean_size": 18.9}, "rev-vdW-DF2 against r²SCAN+rVV10": {"on_each_member's_sign": {"agree": 2, "disagree": 0}, "on_each_pair's_order": {"agree": 1, "disagree": 0}, "mean_difference": 0.215, "mean_absolute_difference_as_percent_of_the_mean_size": 9.6, "mean_absolute_difference_in_changes_between_members_as_percent_of_their_mean_size": 0.9}, "ωB97M-V against r²SCAN+rVV10": {"on_each_member's_sign": {"agree": 2, "disagree": 0}, "on_each_pair's_order": {"agree": 1, "disagree": 0}, "mean_difference": 0.095, "mean_absolute_difference_as_percent_of_the_mean_size": 4.3, "mean_absolute_difference_in_changes_between_members_as_percent_of_their_mean_size": 2.8}, "RPBE against r²SCAN+rVV10": {"on_each_member's_sign": {"agree": 2, "disagree": 0}, "on_each_pair's_order": {"agree": 1, "disagree": 0}, "mean_difference": 0.8, "mean_absolute_difference_as_percent_of_the_mean_size": 35.9, "mean_absolute_difference_in_changes_between_members_as_percent_of_their_mean_size": 7.5}}}]}